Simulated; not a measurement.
{"formula": "C6H8MnN2O4S", "space_group": "Cmcm", "property": "refractive index and optical absorption", "method": {"name": "r²SCAN+rVV10 by independent particles, moved to HSE06's gap, without excitons, local fields, phonons or spin–orbit coupling", "program": "dft", "known_error": "We have no test on magnets, and in our tests on 54 other crystals with direct gaps over 1.2 eV, it missed the refractive index measured below the gap by 3% on average."}, "notes": ["In a magnet one shift for all transitions is crude, and those within an ion's own shell, which colour many such crystals, are missing.", "The onsets share the error of HSE06's gap. We have no test on such salts of divalent manganese, and in our tests on ten ionic halides without moments, to which it gave 4 to 6 eV, HSE06 was 1.1 to 2.6 eV narrower than the measured band gap.", "The remaining notes are on the crystal's structure and ground state.", "Without a U, the gap in r²SCAN+rVV10 of a compound with moments on an open d shell can be several times too narrow.", "r²SCAN+rVV10 can choose the wrong magnetic order, or give one to a crystal that really has none."], "caution": "Some of these results are doubtful; see the notes after them.", "values": {"refractive_index_at_long_wavelengths": 1.79, "electronic_permittivity": 3.19, "refractive_index_at_589_nm": 1.83, "refractive_index_at_589_nm_by_polarisation": {"along a": 1.86, "along b": 1.73, "along c": 1.89}, "birefringence_at_long_wavelengths": 0.131, "birefringence_at_589_nm": 0.157, "abbe_number": 25, "onset_of_direct_absorption_at_1_per_μm_eV": 4.11, "onset_above_band_gap_eV": 0.0, "onset_of_direct_absorption_at_10_per_μm_eV": 4.31, "direct_absorption_at_589_nm_per_μm": 0, "efficiency_of_an_ideal_solar_cell_0.5_μm_thick_by_direct_absorption_percent": 0.0}, "structure": {"cell": {"a": 6.567, "b": 7.29, "c": 16.529}, "sites": [["N", "8f", 0, 0.2129, 0.1422], ["H", "16h", 0.1259, 0.2936, 0.1472], ["H", "16h", 0.1746, 0.4015, 0.5618], ["Mn", "4c", 0, 0.0282, 0.25], ["C", "8f", 0, 0.109, 0.0692], ["C", "16h", 0.1834, 0.054, 0.0346], ["O", "8f", 0, 0.242, 0.6779], ["O", "8g", 0.1804, 0.5143, 0.25], ["S", "4c", 0, 0.637, 0.25]], "relaxed_in": "r²SCAN+rVV10", "starting_structure": "a measured one from the Crystallography Open Database"}, "ground_state": {"method": "r²SCAN+rVV10", "program": "dft", "energy_above_hull_meV_per_atom": 147, "magnetic_order": "antiferromagnetic"}, "notes_on_the_results": {"notes": ["Every transition is moved up by 1.02 eV, which makes the least direct gap 4.11 eV, as in HSE06. That is also its band gap.", "The transition across r²SCAN+rVV10's least direct gap is weak: its Kane energy 2|p|²/m is 0.48 eV, as a mean over polarisations (1.4 along a, 0.00 along b and 0.00 along c). That is summed over the 2 transitions within about 0.03 eV of the lowest. The first transition at that point whose mean Kane energy is 1 eV or more lies 1.01 eV higher.", "Some polarisation reaches 1 per μm at 4.11 eV, and at 4.28 eV all of them do, a spread of 0.17 eV. By axis, it is first reached at 4.11 eV along a, 4.27 eV along b and 4.22 eV along c.", "Up to 11 eV, the mean ε₂, smoothed, has peaks of 2.1 at 4.8 eV, 3.2 at 6.1 eV and 0.85 at 7.9 eV.", "The order of its spins splits polarisations that the given structure makes alike, so the spread of the onsets is unsure, and the birefringence may owe something to that order."]}, "run_times": {"this_property": ["HSE06 single point with band energies (88 atoms, 8 k-points, bands at 5 k-points, spin-polarised): 84 s on 32 vCPUs (AMD EPYC).", "r²SCAN+rVV10 single point with independent-particle optics, 2 runs (88 atoms, 64 k-points, spin-polarised): 4.8 min (1 k-point for the optics, 140 empty bands) and 74 min (220 empty bands) on 16 vCPUs (AMD EPYC).", "Together these used 22 vCPU-hours."]}}